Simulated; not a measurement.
{"capacitor": "A film of polar (Pca2₁) ZrO₂ (001), 6 cation planes thick, at the polar bulk's lattice, between Ti-ended TiN(111) electrodes", "model": "It's a periodic stack at 0 K, which starts as one domain with abrupt, coherent interfaces, though the search may move their outermost anions. One slab of the electrode joins the film's top to the next image's bottom, which shorts the capacitor. The cell's area is 80.0 Å², each plane has 6 of the film's cations, and the electrodes are strained onto it. Unless a change is named, the film starts stoichiometric, with each face ending in half of a plane of O, one for each outermost cation. Polarisation is counted from the cubic fluorite's, with every O kept between its two planes of cations.", "method": "Plane-wave PAW DFT in VASP 6.6.1 at 520 eV, with 2 irreducible k-points, Gaussian smearing of 0.15 eV and no spin. For each face the learned potential PET-MAD proposed structures, from a basin-hopping search of the registry and the outermost atoms' places, at one orientation of the electrode. Where it found several low ones, they were ranked by three DFT steps each, in a film of 6 cation planes whose middle was held as in the bulk. The whole stack's atoms and its third cell vector were then relaxed in r²SCAN+rVV10, with PET-MAD proposing the steps. Every other method is a single point on that structure. A barrier is the distance from the Fermi level to the film's band edge, extrapolated to its outermost cations along the straight line of the electrostatic potential at its middle's atoms, whose slope is the field. In a polar (001) fluorite that line is fitted with a tail from each face, which falls to 31% a plane, so its field is the one that the middle would have without the faces' distortions. r²SCAN+rVV10's edges are those of a crystal that repeats the film's middle, on a Γ-centred mesh and without spin–orbit coupling. Each other method's edges are those, moved by its difference from r²SCAN+rVV10 in the bulk. r²SCAN+rVV10, PBEsol, LDA and RPBE, whose gaps are too small, are each self-consistent in the whole stack. The values with HSE06's edges keep r²SCAN+rVV10's potential and Fermi level in the stack. The polarisation is the Berry phase of the crystal that repeats the middle, and the displacement field adds the electrons' response to the film's field, by PBEsol's optical permittivity. A layer's offset is null where it lacks a fifth or more of the bulk's anions. A contact is a pair within 1.2 times the sum of its covalent radii, and isn't a bond where anions lie between two metals.", "known_errors": "These ideal interfaces miss our marks against measured ones, which are rough, oxidised and full of defects. Our 52 barriers with HSE06's edges are a mean of 0.6 eV (28%) off, counting three that we couldn't calculate as wholly wrong, and their changes between electrodes 0.47 eV (94%), with 71% of signs right. In GaN the Fermi level always came out too near the valence band, by up to 1.2 eV. In our own tests, HSE06 in the whole stack differed from its edges alone by a mean of 0.15 eV, and by up to 0.7 (25%). An electrode twice as thick moved two stacks' barriers by up to 0.07 eV (3%), and Quantum ESPRESSO matched VASP's PBEsol barriers to a mean of 0.01 eV (under 1%). The barriers' changes on switching also miss our mark. Eight are a mean of 0.7 eV (130%) from measured ones, which is worse than guessing no change. SrRuO₃'s screening length on BaTiO₃ is 2.1 and 3.4 times two measured ones. An electrode twice as thick moved two stacks' changes by 0.05 eV (14 and 10%). Faces of nearly the same energy can have very different barriers, and the search can miss a lower one. Between HfO₂, Hf₀.₅Zr₀.₅O₂ and ZrO₂ on one electrode, beyond the usual shift between those films, 30% of the barriers differed by over 0.25 eV (14% of their mean), and the worst by 2.5 eV, which can reverse the change on switching. So such a difference may come from the face that was found, and not from the film or electrode.", "numerical_checks": "The relaxation took 10 DFT points, and left a largest force of 0.023 eV/Å. A single point with spin ended with moments of up to 0.28 µB, on Ti, and an energy 0.079 eV a cell lower.", "doubts": ["Some of these results are doubtful; see the notes after them."], "the_film's_bulk": {"lattice": "stress-free", "atoms_in_its_cell": 12, "that_cell's_r²SCAN+rVV10_edges_A": [5.269, 5.059, 5.081], "angles_deg": [90.0, 90.0, 90.0], "gaps_eV": {"r²SCAN+rVV10": 4.39, "PBEsol": 3.83, "LDA": 3.79, "RPBE": 3.93, "TASK": 5.1, "HSE06": 5.53}, "the_polar_phase's_r²SCAN+rVV10_polarisation_across_the_film_uC_per_cm2": 54.3, "its_PBEsol_optical_permittivity": 5.43}, "the_electrodes": {"crystal": "rock-salt TiN", "face": "Ti-ended TiN(111)", "r²SCAN+rVV10_bulk_a_b_c_A": [4.222, 4.222, 4.222], "principal_strains_to_fit_the_film_percent": [1.9, 1.7], "atomic_planes": 7, "atoms_in_its_first_plane": {"Ti": 10}}, "polarised_upwards": {"outcome": "It stays polar, with 76% of the bulk's polarisation across its middle.", "between_the_outermost_cation_planes_A": 12.5, "r²SCAN+rVV10_in_the_middle": {"upward_polarisation_of_its_structure_at_no_field_uC_per_cm2": 41.5, "strain_across_the_film_percent": 0.5}, "r²SCAN+rVV10_cation_planes_from_the_bottom": {"height_A": [0.0, 2.49, 5.05, 7.6, 10.17, 12.5], "cations'_offset_above_their_layer's_anions_A": [null, 0.21, 0.23, 0.22, 0.22, null], "that_offset_in_the_bulk_A": [0.29, 0.29, 0.29, 0.29, 0.29, 0.29], "states_at_the_Fermi_level_per_eV_and_cation": [0.23, 0.021, 0.0043, 0.022, 0.078, 0.33], "nearest_phase_of_each_pair_of_neighbouring_layers": ["polar upwards", "polar upwards", "polar upwards", "polar upwards", "polar upwards, but distorted"], "cations'_mean_Bader_charge_e": [2.19, 2.67, 2.68, 2.68, 2.64, 1.92]}, "r²SCAN+rVV10_interfaces": {"bottom": {"outermost_cations_to_the_electrode's_first_plane_A": 2.76, "that_plane's_buckling_A": 0.17, "outermost_non-metals'_heights_beyond_those_cations_A": {"O": [1.43, 1.44, 1.49, 1.52, 1.61, 1.63]}, "contacts_from_the_film_to_the_electrode": [{"pair": "O–Ti", "per_nm2": 22.5, "shortest_and_mean_A": [2.07, 2.15]}, {"pair": "Zr–Ti", "per_nm2": 26.3, "shortest_and_mean_A": [2.9, 3.44]}], "Bader_charge_of_the_electrode's_nearer_half_e_per_nm2": 5.87, "outermost_non-metals'_mean_Bader_charges_e": {"O": -1.41}, "search": "PET-MAD relaxed 192 structures, and DFT tried 4. In J/m² over the chosen one they had 0.03, 0.00, 0.02, 0.06 in r²SCAN+rVV10, roughly, and -0.03, 0.00, 0.00, 0.08 on PET-MAD."}, "top": {"outermost_cations_to_the_electrode's_first_plane_A": 2.6, "that_plane's_buckling_A": 0.28, "outermost_non-metals'_heights_beyond_those_cations_A": {"O": [1.28, 1.29, 1.32, 1.34, 1.51, 1.51]}, "contacts_from_the_film_to_the_electrode": [{"pair": "O–Ti", "per_nm2": 22.5, "shortest_and_mean_A": [2.01, 2.16]}, {"pair": "Zr–Ti", "per_nm2": 23.8, "shortest_and_mean_A": [2.74, 3.24]}], "the_film_is_reconstructed_here": "Its atoms under the outermost cations lie up to 0.7 Å from the bulk's sites.", "Bader_charge_of_the_electrode's_nearer_half_e_per_nm2": 5.7, "outermost_non-metals'_mean_Bader_charges_e": {"O": -1.42}, "search": "PET-MAD relaxed 192 structures, and DFT tried 4. In J/m² over the chosen one they had 0.04, 0.00, 0.00, 0.06 in r²SCAN+rVV10, roughly, and -0.00, 0.00, 0.04, 0.44 on PET-MAD."}}, "r²SCAN+rVV10_structure": {"formula": "O72Zr36Ti40N30", "cell_A": [[5.269, 0.0, 0.0], [0.0, 15.177, 0.0], [-1.398, -7.574, 24.934]], "only_these_atoms_are_printed": "those from 0.7 Å inside the outermost cations' planes to 3.7 Å outside", "atoms_x_y_z_A": "Ti 0.71 4.53 -2.86; Ti 3.35 3.03 -2.83; Ti 3.25 6.06 -2.80; Ti 3.33 12.17 -2.77; Ti 0.60 7.55 -2.76; Ti 0.72 10.54 -2.76; Ti 0.60 1.54 -2.74; Ti 3.22 9.08 -2.73; Ti 3.34 0.01 -2.69; Ti 0.68 13.65 -2.69; O 4.21 4.54 -1.63; O 1.55 3.10 -1.61; O 4.05 7.52 -1.52; O 1.49 6.04 -1.49; O 4.15 1.61 -1.44; O 1.43 8.95 -1.43; Zr 5.16 15.10 -0.04; Zr 2.51 7.58 -0.04; Zr 5.20 10.09 0.00; Zr 2.64 2.43 0.02; Zr 2.52 12.65 0.02; Zr 0.01 5.03 0.05; Zr 2.46 5.29 12.48; Zr 5.11 2.24 12.49; Zr 5.15 7.48 12.49; Zr 2.51 0.06 12.50; Zr 4.94 12.60 12.51; Zr 2.34 10.05 12.52; O 3.50 1.65 13.78; O 0.87 5.92 13.79; O 3.82 10.80 13.82; O 1.17 11.97 13.84; O 0.92 3.13 14.01; O 3.56 4.46 14.01; Ti 1.88 7.60 14.93; Ti 4.50 15.17 14.94; Ti 1.86 1.53 15.08; Ti 4.56 9.13 15.08; Ti 1.92 13.62 15.09; Ti 4.50 6.05 15.10; Ti 1.99 10.66 15.19; Ti 4.63 12.10 15.19; Ti 4.43 3.09 15.20; Ti 1.79 4.51 15.21; N 2.79 0.00 16.19; N 2.82 9.08 16.19; N 0.16 7.59 16.19; N 0.17 13.68 16.19; N 0.10 1.51 16.20"}}, "notes_on_the_results": {"doubts": ["The film is too thin to have a bulk-like middle, so no barrier or field is given, and its polarisation is rough."]}, "run_times": ["r²SCAN+rVV10 relaxation of the film's bulk crystal in VASP (12 atoms): 608 s on 32 vCPUs (AMD EPYC).", "r²SCAN+rVV10, PBEsol, LDA, RPBE, TASK band edges of the film's bulk crystal in VASP (12 atoms): 92 s on 32 vCPUs (AMD EPYC).", "HSE06 band edges of the film's bulk crystal in VASP (12 atoms): 2,387 s on 32 vCPUs (AMD EPYC).", "r²SCAN+rVV10 Berry phases and PBEsol optical permittivity of the film's bulk crystal in VASP (12 atoms): 736 s on 32 vCPUs (AMD EPYC).", "r²SCAN+rVV10 relaxation of an electrode's bulk crystal in VASP (8 atoms): 752 s on 16 vCPUs (AMD EPYC).", "search for an interface's structure with the learned potential PET-MAD, 2 runs (142 atoms): 797 to 816 s each on 32 vCPUs (AMD EPYC).", "first relaxation of a capacitor with the learned potential PET-MAD, 8 runs (178 atoms): 15 to 28 s each on 8 vCPUs (AMD EPYC, Intel Xeon).", "r²SCAN+rVV10 relaxation of a capacitor in VASP, with steps from PET-MAD, 9 runs (178 atoms): 2,684 to 4,618 s each on 32 vCPUs (AMD EPYC, Intel Xeon).", "r²SCAN+rVV10 single point of a capacitor in VASP, with Bader charges by critic2 (178 atoms): 1,497 s on 32 vCPUs (AMD EPYC).", "PBEsol, LDA, RPBE single points of a capacitor in VASP (178 atoms): 1,207 s on 32 vCPUs (Intel Xeon).", "PBEsol single point of a capacitor in VASP (178 atoms): 1,769 s on 32 vCPUs (Intel Xeon).", "r²SCAN+rVV10 single point of a capacitor with spin in VASP (178 atoms): 4,223 s on 32 vCPUs (Intel Xeon).", "TASK single point of a capacitor in VASP (178 atoms): 1,163 s on 32 vCPUs (Intel Xeon).", "r²SCAN+rVV10 band edges and Berry phase of a crystal that repeats the film's middle in VASP (12 atoms): 99 s on 32 vCPUs (AMD EPYC)."]}